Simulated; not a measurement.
{"formula": "Ca4As2O", "space_group": "I4/mmm", "property": "dielectric response", "method": {"name": "r²SCAN perturbation theory, at 0 K", "program": "dft", "known_error": "In our tests against measurements, in r²SCAN, electronic permittivities of main-group and closed-shell compounds were typically 4% too high (65 crystals), and static ones from 20 to 40 were 16% off (20, mostly measured at room temperature)."}, "notes": ["The indices and the reflectance, at normal incidence, hold well below the gap and above the vibrations, and the polarisability is by Clausius and Mossotti's relation. A single permittivity is a mean over directions, and the single index and the reflectance follow from the mean electronic permittivity. The principal indices are listed lowest first, and the birefringence is their spread.", "Tensors have x along a and y in the plane of a and b, and a Born tensor is that of the atom at its site's listed position, with a row for each direction of the field. An element's sites are numbered in the structure's order.", "The listed frequencies are harmonic, at Γ and transverse, with each degenerate set given once. Stability away from Γ wasn't calculated.", "The remaining notes are on the crystal's structure and ground state.", "The gap in r²SCAN is typically 20 to 30% too narrow, by our tests."], "values": {"static_permittivity": 23.2, "electronic_permittivity": 6.93, "ionic_permittivity": 16.3, "refractive_index": 2.63, "principal_refractive_indices": [2.57, 2.662, 2.662], "birefringence": 0.093, "reflectance_below_the_gap": 0.202, "electronic_polarisability_Å3_per_formula_unit": 25.1, "static_permittivity_tensor": [[22.2, 0, 0], [0, 22.2, 0], [0, 0, 25.2]], "electronic_permittivity_tensor": [[7.09, 0, 0], [0, 7.09, 0], [0, 0, 6.6]], "born_charges_e": [{"site": "Ca1", "mean": 2.27, "tensor": [[2.64, 0, 0], [0, 2.0, 0], [0, 0, 2.17]]}, {"site": "Ca2", "mean": 2.33, "tensor": [[2.4, 0, 0], [0, 2.4, 0], [0, 0, 2.2]]}, {"site": "As", "mean": -3.06, "tensor": [[-3.07, 0, 0], [0, -3.07, 0], [0, 0, -3.02]]}, {"site": "O", "mean": -3.1, "tensor": [[-3.29, 0, 0], [0, -3.29, 0], [0, 0, -2.7]]}], "infrared_active_frequencies_cm-1": [110, 113, 150, 182, 257, 309, 429], "permittivity_that_each_adds": [6.92, 4.64, 1.82, 1.38, 0.57, 0.18, 0.79], "other_optical_frequencies_cm-1": [107, 135, 144, 173, 200], "highest_polar_longitudinal_frequency_cm-1": 471}, "structure": {"cell": {"a": 4.535, "c": 15.385}, "sites": [["Ca", "4c", 0, 0.5, 0], ["Ca", "4e", 0, 0, 0.1713], ["As", "4e", 0, 0, 0.363], ["O", "2a", 0, 0, 0]], "relaxed_in": "r²SCAN", "starting_structure": "a calculated one from the Materials Project"}, "ground_state": {"method": "r²SCAN", "program": "dft", "energy_above_hull_meV_per_atom": 0, "magnetic_order": "none"}, "notes_on_the_results": {"notes": ["Of the 16.3 that the ions add to the mean permittivity, 6.92 comes from the vibration at 110 cm⁻¹ (kinetic energy 73% Ca and 27% As), 4.64 from that at 113 cm⁻¹ (56% O and 44% Ca) and 1.82 from that at 150 cm⁻¹ (71% Ca and 26% As). The polar vibrations' mean frequency, weighted by what each adds and taken over inverse squares, is 123 cm⁻¹.", "The lowest optical vibration's kinetic energy is 97% As, and the highest one's 75% O and 24% Ca.", "The structure's symmetry forbids piezoelectricity."]}, "run_times": {"this_property": ["r²SCAN DFPT Γ-point phonons, permittivity and Born charges with their ground state (7 atoms, 100 k-points, 240-point k-mesh for the field's response in a reduced basis): 3.4 min on 16 vCPUs (Intel Xeon)."]}}